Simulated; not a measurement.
{"formula": "YGaO3", "space_group": "C2/c", "property": "Seebeck coefficient against doping and temperature", "of": {"carriers": "electrons"}, "method": {"name": "Boltzmann equation at a constant relaxation time, on HSE06's bands with spin–orbit coupling, as our own script fitted them to its levels and r²SCAN's", "program": "The DFT code and BoltzTraP2 26.3.1", "known_error": "In our only tests with gaps over 1 eV in r²SCAN, on three oxides and TiCoSb, whose gaps reach 2.2 eV, it fell short of all 14 measured coefficients, typically by a third."}, "notes": ["BoltzTraP2 interpolated the bands from 179 k-points that symmetry leaves distinct, and misses further points near the edges by about 2 meV.", "Each mass is that of one parabolic band with as many electrons and the same conductivity or Seebeck coefficient.", "The values without an axis are for grains of all orientations side by side. In so low a symmetry the axes are the conductivity's principal ones, which are found anew at each doping and temperature.", "While one sign of carrier conducts, the coefficient depends on how the relaxation time changes with energy, and not on its length. The second set of values has scattering in proportion to the density of states, which in doped crystals missed measurements by more, nearly always falling short, and sometimes had the wrong sign.", "The highest power factor is sought among the dopings of 10¹⁷ to 10²¹ per cm³ that give the coefficient the carriers' own sign, and leave the Fermi level within 0.5 eV of the gap.", "Doping only moves the Fermi level in the static crystal's bands, which is crude at 10²¹ per cm³. Phonon drag and polarons are left out, and whether the crystal can be so doped or so heated isn't calculated.", "The remaining notes are on the crystal's structure and ground state.", "Another structure of this formula, one from the Materials Project in space group P6_3cm, lies 17 meV per atom below the crystal.", "The gap in r²SCAN is typically 20 to 30% too narrow, by our tests."], "caution": "Some of these results are doubtful; see the notes after them.", "structure": {"cell": {"a": 10.177, "b": 9.454, "c": 5.655, "beta": 101.61}, "sites": [["Y", "4e", 0, 0.0973, 0.25], ["Y", "4e", 0, 0.6925, 0.25], ["Ga", "8f", 0.2041, 0.4068, 0.2843], ["O", "8f", 0.1115, 0.1013, 0.6377], ["O", "8f", 0.1196, 0.258, 0.1169], ["O", "8f", 0.1442, 0.4416, 0.5726]], "relaxed_in": "r²SCAN", "starting_structure": "a calculated one from the Alexandria database"}, "values": {"net_doping_per_cm3": [1e+18, 1e+19, 1e+20, 1e+21], "seebeck_coefficient_microvolt_per_K": {"300 K": [-382, -193, -59, null], "600 K": [-472, -277, -109, null], "900 K": [-526, -330, -149, null]}, "seebeck_coefficient_with_scattering_by_density_of_states_microvolt_per_K": {"300 K": [-332, -151, -36, null], "600 K": [-422, -230, -73, null], "900 K": [-474, -279, -105, null]}, "seebeck_coefficient_by_axis_microvolt_per_K": {"best conducting": {"300 K": [-382, -193, -59, null], "600 K": [-472, -277, -110, null], "900 K": [-526, -330, -150, null]}, "second": {"300 K": [-382, -193, -59, null], "600 K": [-472, -277, -109, null], "900 K": [-526, -330, -150, null]}, "third": {"300 K": [-382, -193, -59, null], "600 K": [-472, -277, -109, null], "900 K": [-526, -329, -149, null]}}, "conductivity_over_relaxation_time_1e18_per_ohm_m_s": {"300 K": [0.066, 0.65, 6.1, null], "600 K": [0.064, 0.63, 6.0, null], "900 K": [0.061, 0.61, 5.9, null]}, "conductivity_over_relaxation_time_by_axis_1e18_per_ohm_m_s": {"best conducting": {"300 K": [0.067, 0.67, 6.3, null], "600 K": [0.065, 0.65, 6.2, null], "900 K": [0.063, 0.62, 6.0, null]}, "second": {"300 K": [0.065, 0.65, 6.1, null], "600 K": [0.063, 0.62, 5.9, null], "900 K": [0.061, 0.6, 5.8, null]}, "third": {"300 K": [0.065, 0.65, 6.1, null], "600 K": [0.063, 0.62, 5.9, null], "900 K": [0.061, 0.6, 5.8, null]}}, "fermi_level_above_the_conduction_band_bottom_eV": {"300 K": [-0.05, 0.02, 0.18, null], "600 K": [-0.15, -0.03, 0.16, null], "900 K": [-0.28, -0.1, 0.14, null]}, "conductivity_mass_in_electron_masses": {"300 K": [0.43, 0.43, 0.46, null], "600 K": [0.44, 0.45, 0.47, null], "900 K": [0.46, 0.46, 0.48, null]}, "seebeck_mass_in_electron_masses": {"300 K": [0.42, 0.42, 0.43, null], "600 K": [0.42, 0.42, 0.43, null], "900 K": [0.43, 0.43, 0.44, null]}, "highest_power_factor_over_relaxation_time_1e10_W_per_m_K2_s": {"300 K": 2.7, "600 K": 7.3, "900 K": 13}, "doping_at_that_power_factor_per_cm3": {"300 K": 2e+19, "600 K": 7e+19, "900 K": 1e+20}, "seebeck_coefficient_at_that_power_factor_microvolt_per_K": {"300 K": -131, "600 K": -135, "900 K": -137}, "gap_of_these_bands_eV": 5.1}, "ground_state": {"method": "r²SCAN", "program": "dft", "energy_above_hull_meV_per_atom": 55, "magnetic_order": "none"}, "notes_on_the_results": {"notes": ["The bands are r²SCAN's, corrected by a fit to HSE06's own levels at 38 k-points. Near the edges the fit misses a point that is left out of it by about 2 meV, on average.", "The bands have a gap of 5.10 eV, against a gap of 4.03 eV in r²SCAN with spin–orbit coupling.", "Within 0.3 eV of their bottom, the conduction bands have minima at Γ (one valley).", "A null Seebeck coefficient at one doping is where the Fermi level would lie over 0.5 eV beyond the gap, which wasn't calculated.", "The remaining notes are on the crystal's structure and ground state.", "Another structure of this formula, one built by analogy in space group Pnma, lies 24 meV per atom below the crystal."]}, "run_times": {"this_property": ["r²SCAN+SOC single point with band energies, 5 runs (20 atoms, 36 k-points): from 12 s (bands at 8 k-points) to 29 s (bands at 62 k-points) on 16 vCPUs (AMD EPYC), summing to 1.9 min.", "Gaussian-process model of a hybrid's correction to the bands, 3 runs: 2 s each on 4 vCPUs (AMD EPYC), summing to 6 s.", "HSE06+SOC single point with band energies, 3 runs (20 atoms, 18 k-points, light settings): from 46 s (bands at 9 k-points) to 2.4 min (bands at 12 k-points) on 32 vCPUs, summing to 5.5 min.", "BoltzTraP2, band interpolation and Boltzmann transport (20 atoms, 13 bands, 179 irreducible k-points): 6 s on 4 vCPUs (AMD EPYC).", "BoltzTraP2, band interpolation and search for valleys (20 atoms, 13 bands, 179 irreducible k-points): 3 s on 4 vCPUs (AMD EPYC).", "Together these used 3.5 vCPU-hours."]}}